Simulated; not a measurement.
{"property": "capture of carriers at a defect's level", "host": "β-Ga₂O₃", "formula": "Ga2O3", "space_group": "C2/m", "defect": "In on a site of Ga next to Li on a site of Ga", "symbol": "In_Ga–Li_Ga", "level": "(-1/-2)", "lies_on": "site 2 of Ga's 2 kinds (6 O at a mean 2.00 Å in the crystal) and site 2 of Ga's 2 kinds (6 O at a mean 2.00 Å in the crystal)", "method": "Every value is calculated by DFT, and not measured, in our plane-wave PAW DFT code. Each is under its method's name: the screened hybrid HSE06; DD-r²SCAN, which is r²SCAN with a share of 1/ε∞ = 0.265 of unscreened exact exchange; the middle-range hybrid HISS; or plain r²SCAN, whose gap is too narrow. The cell has 170 sites, on r²SCAN's lattice, with one mean-value k-point and smooth cutoffs centred on 510 eV (HSE06 and HISS) and 540 eV (DD-r²SCAN and r²SCAN). Each charge's start came from a search of many sites, shapes and spins in r²SCAN and HSE06, on an earlier build. HSE06 relaxed those starts. To find two states that a downhill path joins, one charge's structure is then given the other charge and relaxed. Each method relaxed both states at those spins, and followed each along the line through the minima, with closed shells kept unpolarised. Lower electronic states were searched for at both minima's structures, and not at the other points. The points take a looser SCF tolerance than the default, which moved a test's energy by under 0.2 meV. Where the carrier leaves its orbital on the defect, the difference of the two curves is extended as a straight line. Levels have Kumagai and Oba's correction (Phys. Rev. B 89, 195205), and count from that method's own band edges. The ions beyond the cell are added, as a second vibration that a point charge displaces, to the relaxation energies, Huang–Rhys factors, light, barriers and cross-sections. Cross-sections follow Alkauskas, Yan and Van de Walle (Phys. Rev. B 90, 075202), on each method's anharmonic curves. All take HSE06's electron–phonon coupling with the bands within 26 meV of the edge, uncorrected for the cell's charge, and a point charge's Sommerfeld factor at HSE06's harmonic mean mass. That analysis is by our own code. There is no spin–orbit coupling, dispersion term, vibrational entropy or narrowing of the gap by vibrations.", "lab_check": {"result": "This kind missed most of the marks that were set before it was compared with measurements. Only its levels passed. The figures are HSE06's, mostly for Si, Ge and GaN, and no gate oxide or silicon nitride was checked.", "levels": "Passed in HSE06 and DD-r²SCAN, and missed in the other two. 55 of 57 were found, and missed by 0.13 eV on average (10% of the gap), and by up to 0.67. DD-r²SCAN's missed by 0.13, HISS's by 0.18 and r²SCAN's by 0.28. Differences within a host missed by 0.14 eV, which is 90% of their mean size, though those over 0.2 eV had the right sign in 93% of pairs. The only three in oxides (Ga₂O₃ and ZnO) were all about 0.4 eV too shallow (34 to 71% of their depth). HSE06's gaps of GaN and AlN are 8% too narrow, and the other hybrids' 5 to 16% too wide. Oxides' gaps may be further off.", "relaxation_energies": "Missed. 20 were too large by 0.17 eV on average (53% of the measured mean), as an offset and not a factor, and the other hybrids' were larger still. In GaN about 0.07 eV of that comes from how the measured ones are defined. Changes within a host were good to 28%, and those over 0.1 eV had the right sign in 96% of pairs. Ten phonon energies were 37% too low, largely as they leave out the ions beyond the cell.", "light": "Missed. All 16 energies were too low, by 0.45 eV on average (17%; DD-r²SCAN's missed by 12% and HISS's by 11%) and by up to 1.3 in ZnO, though changes over 0.2 eV within a host all had the right sign. Ten widths in GaN were within 11% on average, but their order was unreliable.", "cross_sections": "Missed badly. 30 of 44 got a value. The 16 that release under three times their relaxation energy were off by a median factor of 10, and by up to 10⁵. The other 14 were off by a median factor of about 6,000, and by up to 10¹⁰ or more, nearly all too low, as were all 7 at attractive centres.", "barriers": "Missed. The cross-sections' own had a value for only 11, which missed by 0.02 eV on average, or as much as their size. Of the 16 classical barriers on the curves, 8 were under 0.1 eV, and the rest were 0.12 to 2.3 eV. So a high barrier or a small cross-section here doesn't show that the real capture is slow."}, "known_error": "A random sample, of 69 levels of 25 defects, was repeated in HSE06 in a cell about twice as large, at one k-point. In gaps over 2 eV the levels moved by 0.3% of the gap on average, the relaxation energies by 1.5% of their mean and the barriers by 5% of theirs. In narrower gaps those were 1.3%, 7% and 27%, the last mostly in a few cases. Cross-sections typically moved under twofold, but at worst by over 10⁵ (in Ge). By the later, fuller set of those repeats, about one in nine distances between the minima, and one in seven Huang–Rhys factors, moved by 10% or more. Searching 26 crossings in all coordinates changed their barriers by about 20% of their mean, and lowered 5 by over 0.1 eV. In a small cell, VASP's HSE06 repeated 172 sums of the two relaxation energies to 0.3% of their mean in the wider gaps, and to 0.5% in the narrower. In one more it ended in another electronic state, and was 55% higher. A barrier that rests on an extended curve is rough. Searching 61 defects again, with three times the random moves, found a lower state at 7 of their 183 stable charges (4%).", "definitions": "Q is the mass-weighted distance along the straight line from the higher charge's minimum (x = 0) to the lower's (x = 1). A charge's relaxation energy is its energy at the other's structure above its own minimum. Its phonon energy is from the cell's curvature along Q about that minimum, and its Huang–Rhys factor counts the phonons in its relaxation. A barrier on the curves is the least classical energy at which the two states meet, with the carrier at its band's edge. Tunnelling or a crossing off the line can make a real activation energy far lower, and a repulsive centre's field adds to it. Marcus's is (released − λ)²/4λ, for the mean relaxation energy λ, where the two are within twofold. A capture is inverted if it releases more than the final charge's relaxation energy. Light's energies are vertical ones, between the level and that band's edge. They're given where they lie in the gap and both charges keep the carrier on the defect, and don't show that it glows. A width is at half height, for a Gaussian. It takes one vibration along the line for all those in the cell, and so is narrower than they would give wherever soft and stiff ones both take part. A cross-section is for direct capture by many phonons alone, into one final structure, and is the coefficient over √(3kT/m), with the density-of-states mass. It leaves out capture through excited or hydrogen-like states, other vibrations, Auger capture and light, so a real one can be far larger. The carrier is taken to be in its band, though many oxides trap holes by themselves. A host's atom between the sites, with an empty site beside it, has sometimes just swung aside by about 1 Å, with its bonds whole. A small v is a vacancy.", "notes_with_values_in_HSE06_unless_they_name_another_method": ["In this host HSE06 traps a hole with no defect, about 0.24 eV from its band's edge. So a defect binds one only by as much as its level is deeper than that.", "Some of these results are doubtful; see the notes after them."], "band_gap_eV": {"HSE06": 4.21, "DD-r²SCAN": 5.54, "HISS": 5.39, "r²SCAN": 3.02}, "level_above_valence_band_eV": {"HSE06": 1.48, "DD-r²SCAN": 2.29, "HISS": 2.13, "r²SCAN": 0.78}, "distance_between_the_minima_u½Å": {"HSE06": 2.65, "DD-r²SCAN": 2.73, "HISS": 2.78, "r²SCAN": 1.3}, "longest_move_of_an_atom_Å": {"HSE06": 0.25, "DD-r²SCAN": 0.26, "HISS": 0.27, "r²SCAN": 0.1}, "part_of_each_relaxation_energy_from_ions_beyond_the_cell_eV": 0.3, "states": [{"charge": -1, "net_spin_μB": 1, "structure_in_HSE06": "One In lies on a 6-fold site of Ga, with 6 O at 2.10 to 2.22 Å. One Li lies on a 6-fold site of Ga, with 6 O at 1.96 to 2.31 Å. Those two atoms are 3.14 Å apart.", "relaxation_energy_eV": {"HSE06": 0.93, "DD-r²SCAN": 1.29, "HISS": 1.43, "r²SCAN": 0.49}, "phonon_energy_meV": {"HSE06": 33, "DD-r²SCAN": 34, "HISS": 34, "r²SCAN": 33}, "Huang_Rhys_factor": {"HSE06": 23.0, "DD-r²SCAN": 33.0, "HISS": 37.0, "r²SCAN": 9.6}}, {"charge": -2, "net_spin_μB": 0, "structure_in_HSE06": "One In lies on a 6-fold site of Ga, with 6 O at 2.09 to 2.22 Å. One Li lies on a 6-fold site of Ga, with 6 O at 1.97 to 2.33 Å. Those two atoms are 3.15 Å apart.", "relaxation_energy_eV": {"HSE06": 1.35, "DD-r²SCAN": 1.47, "HISS": 1.53, "r²SCAN": 0.59}, "phonon_energy_meV": {"HSE06": 38, "DD-r²SCAN": 39, "HISS": 40, "r²SCAN": 38}, "Huang_Rhys_factor": {"HSE06": 32.0, "DD-r²SCAN": 34.0, "HISS": 35.0, "r²SCAN": 11.0}}], "electron_capture": {"reaction": "In_Ga–Li_Ga(-1) + e⁻ → In_Ga–Li_Ga(-2)", "centre": "repulsive", "energy_released_eV": {"HSE06": 2.73, "DD-r²SCAN": 3.25, "HISS": 3.26, "r²SCAN": 2.24}, "Marcus's_barrier_eV": {"HSE06": 0.55, "DD-r²SCAN": 0.64, "HISS": 0.54, "r²SCAN": 1.32}, "emitted_light_eV": {"HSE06": 1.37, "DD-r²SCAN": 1.78, "HISS": 1.73, "r²SCAN": 1.64}, "its_width_at_0_K_eV": {"HSE06": 0.58, "DD-r²SCAN": 0.59, "HISS": 0.6, "r²SCAN": 0.45}, "absorbed_light_that_frees_the_carrier_eV": {"HSE06": 3.66, "DD-r²SCAN": 4.54, "HISS": 4.7, "r²SCAN": 2.73}, "direct_multiphonon_cross_section_at_300_K_cm²": {"HSE06": 3.2e-22, "DD-r²SCAN": 2.6e-24, "HISS": 6.5e-24, "r²SCAN": "under 1e-24"}, "its_range_among_the_hybrids_in_decades": 2.1, "in_HSE06": {"coupling_eV_per_u½Å": 0.0092, "coupling_taken_at": "In_Ga–Li_Ga(-1)", "Sommerfeld_factor_at_300_K": 0.029, "coefficient_at_300_K_cm³_per_s": 7.1e-15, "cross_section_cm²": {"150 K": 1.2e-23, "450 K": 3.3e-21}, "its_activation_energy_near_300_K_eV": 0.15}}, "hole_capture": {"reaction": "In_Ga–Li_Ga(-2) + h⁺ → In_Ga–Li_Ga(-1)", "centre": "attractive", "energy_released_eV": {"HSE06": 1.48, "DD-r²SCAN": 2.29, "HISS": 2.13, "r²SCAN": 0.78}, "barrier_rests_on_an_extended_curve_in": "HSE06, DD-r²SCAN, HISS and r²SCAN", "barrier_on_the_curves_eV": {"HSE06": 0.07, "r²SCAN": 0.05}, "Marcus's_barrier_eV": {"HSE06": 0.02, "DD-r²SCAN": 0.15, "HISS": 0.07, "r²SCAN": 0.03}, "emitted_light_eV": {"HSE06": 0.55, "DD-r²SCAN": 1.01, "HISS": 0.69, "r²SCAN": 0.29}, "absorbed_light_that_frees_the_carrier_eV": {"HSE06": 2.83, "DD-r²SCAN": 3.76, "HISS": 3.66, "r²SCAN": 1.38}, "doubts_on_the_cross_section": "A value over 1.1e-14 cm² passes what s-wave scattering allows at 300 K, so it only shows that the capture is very fast.", "direct_multiphonon_cross_section_at_300_K_cm²": {"HSE06": 3.9e-13, "DD-r²SCAN": 1.8e-14, "HISS": 1.2e-13, "r²SCAN": 2e-13}, "its_range_among_the_hybrids_in_decades": 1.3, "in_HSE06": {"coupling_eV_per_u½Å": 0.031, "coupling_taken_at": "In_Ga–Li_Ga(-1)", "Sommerfeld_factor_at_300_K": 56.0, "coefficient_at_300_K_cm³_per_s": 2.4e-06, "cross_section_cm²": {"150 K": 5.9e-13, "450 K": 3.3e-13}, "its_activation_energy_near_300_K_eV": -0.01}}, "agreement_between_methods": {"the_level_lies": {"in the gap's lower half": "HSE06, DD-r²SCAN, HISS and r²SCAN"}, "the_lower_barrier_on_the_curves_is": {"the hole's": "HSE06, DD-r²SCAN, HISS and r²SCAN"}, "the_electron's_capture_is": {"inverted": "HSE06, DD-r²SCAN, HISS and r²SCAN"}, "the_hole's_capture_is": {"inverted": "HSE06, DD-r²SCAN, HISS and r²SCAN"}, "range_of_λ_among_the_hybrids_as_percent_of_its_mean": 25}, "atoms_in_HSE06": {"orbital_that_takes_the_carrier": "By Löwdin's projections at x = 0.5 and one k-point, which can make like atoms differ, it has 73% on O10 (mostly p) and 6% on O1 (mostly p), and 2% on the half of the atoms that is furthest from the defect.", "bonds_and_near_distances_that_change_most_Å_from_-1_to_-2": ["O3–Li1 2.060 → 2.327", "O10–Li1 2.290 → 2.033", "Ga1–O10 2.059 → 1.867", "O11–Ga1 2.016 → 2.187", "Ga2–O10 1.896 → 1.783", "O4–Li1 2.066 → 2.124"], "columns": "atom | place at x = 0, in Å from the defect's middle | move to x = 1, in Å | moments at x = 0 and 1, in μB | Bader charges likewise", "nearest_atoms": ["In1 | -0.85 -0.84 -1.01 | 0.01 -0.01 0.00 | 0.00 0.00 | 2.01 2.01", "Li1 | 0.85 0.84 1.01 | -0.02 -0.18 0.17 | 0.01 0.00 | 0.90 0.90", "O1 | 2.75 0.62 1.46 | 0.04 0.03 -0.03 | 0.03 0.00 | -1.33 -1.34", "O2 | 0.40 2.29 2.27 | -0.01 -0.01 0.01 | 0.00 0.00 | -1.36 -1.36", "O3 | 1.00 2.33 -0.40 | 0.00 0.02 -0.01 | 0.00 0.00 | -1.36 -1.35", "O4 | -1.10 0.77 0.35 | 0.00 0.01 -0.02 | 0.00 0.00 | -1.35 -1.35", "O5 | -2.92 -0.88 -1.41 | 0.01 0.00 -0.01 | 0.00 0.00 | -1.34 -1.34", "O6 | -0.45 0.80 -2.27 | 0.00 0.00 -0.01 | 0.00 0.00 | -1.34 -1.34", "O7 | 1.12 -1.04 -0.31 | 0.01 -0.01 -0.03 | 0.01 0.00 | -1.34 -1.35", "O8 | -0.52 -2.54 -2.24 | 0.00 0.00 -0.01 | 0.00 0.00 | -1.34 -1.34", "O9 | -1.03 -2.51 0.45 | -0.02 -0.02 -0.03 | 0.01 0.00 | -1.35 -1.35", "O10 | 0.45 -0.99 2.33 | -0.08 0.00 -0.05 | 0.84 0.00 | -0.77 -1.36", "Ga1 | 0.92 -2.47 0.98 | -0.05 0.12 0.13 | 0.01 0.00 | 2.05 2.04", "Ga2 | 1.02 -0.87 4.13 | -0.07 -0.01 -0.17 | 0.02 0.00 | 1.97 1.96", "O11 | 1.03 -3.98 -0.35 | -0.01 0.00 0.01 | 0.00 0.00 | -1.35 -1.35"]}, "curves_in_HSE06": {"columns": "x | Q in u½Å | the cell's energy in eV above its own minimum, of In_Ga–Li_Ga(-1) | of In_Ga–Li_Ga(-2). Brackets mark a point that the curve leaves out, as one charge's electrons are changing their state there or before it, and a dash one that wasn't obtained.", "points": ["-1.64 | -4.35 | 2.631 | 6.534", "-1.23 | -3.26 | 1.416 | 4.725", "-0.81 | -2.16 | 0.606 | 3.216", "-0.40 | -1.06 | 0.144 | 1.987", "0.00 | 0.00 | 0.000 | 1.058", "0.25 | 0.66 | 0.055 | 0.614", "0.50 | 1.32 | 0.215 | 0.282", "0.75 | 1.99 | 0.444 | 0.073", "1.00 | 2.65 | (0.633) | 0.000", "1.35 | 3.58 | (0.897) | 0.156", "1.68 | 4.44 | (1.405) | 0.621", "2.00 | 5.29 | (2.233) | 1.423", "2.32 | 6.14 | – | 2.627"]}, "host_crystal": {"primitive_cell_Å": ["0.0000 3.0398 0.0000", "-1.3888 0.0000 5.6410", "6.1283 -1.5199 0.0022"], "supercell_matrix": [[-2, -2, -1], [-4, 1, 0], [1, -1, -2]], "nearest_image_Å": 12.6, "means_over_directions_in_r²SCAN": {"optical_permittivity": 3.78, "static_permittivity": 11.0, "mean_longitudinal_optical_phonon_meV": 80}, "masses_of_one_band_and_valley_in_HSE06": {"electron": {"density_of_states": 0.27, "harmonic_mean": 0.27}, "hole": {"density_of_states": 3.7, "harmonic_mean": 3.6}}}, "notes_on_the_results": {"notes_with_values_in_HSE06_unless_they_name_another_method": ["This In_Ga–Li_Ga(-1) lies 0.19 eV above the lowest that was found at that charge, which lies on site 1 of Ga's 2 kinds (4 O at a mean 1.84 Å in the crystal) and site 2 of Ga's 2 kinds (6 O at a mean 2.00 Å in the crystal). The level between the two charges' lowest states, which needs a change of site, is at 1.67 eV from the valence band's edge.", "In HSE06 and DD-r²SCAN the carrier changes its orbital on the defect between the minima. The curves keep to one orbital, so barriers beyond that change are less sure."]}, "run_times": ["HSE06 relaxation and search for lower electronic states in our DFT code, 4 runs (170 atoms): 21 to 69 s each on one H100.", "HSE06 in our DFT code: both charges' relaxations, the points of both curves, and the searches for lower electronic states (170 atoms): 216 s on one H100.", "HSE06 relaxation of the perfect supercell, and band edges in the primitive cell, in our DFT code (170 atoms): 19 s on one H200.", "HSE06 electron–phonon couplings with the band edges in our DFT code (170 atoms): 171 s on one H100.", "DD-r²SCAN in our DFT code: both charges' relaxations, the points of both curves, and the searches for lower electronic states (170 atoms): 276 s on one H100.", "DD-r²SCAN relaxation of the perfect supercell, and band edges in the primitive cell, in our DFT code (170 atoms): 17 s on one H200.", "HISS in our DFT code: both charges' relaxations, the points of both curves, and the searches for lower electronic states (170 atoms): 351 s on one H100.", "HISS relaxation of the perfect supercell, and band edges in the primitive cell, in our DFT code (170 atoms): 51 s on one H200.", "r²SCAN in our DFT code: both charges' relaxations, the points of both curves, and the searches for lower electronic states (170 atoms): 1,042 s on 32 vCPUs (Intel Xeon 6975P-C).", "r²SCAN relaxation of the perfect supercell, and band edges in the primitive cell, in our DFT code (170 atoms): 20 s on 32 vCPUs (AMD EPYC)."]}